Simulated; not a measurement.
{"fragment": "CO", "formula": "CO", "covered_by": "Cl*, 10 in the cell, or 6.3 a nm²", "face": "MnP-type RhSi(011)", "about": "Part of a network of reactions for the thermal atomic layer deposition of RhSi on itself. The slab was cut from the crystal at rev-vdW-DF2's lattice (a = 5.570, b = 3.107, c = 6.393 Å), and is 7.0 Å thick, with its lowest 50% of atoms held and Si outermost. In rev-vdW-DF2 it had the lowest surface energy of 38 endings of 9 low-index faces that aren't polar, each in its smallest cell, at chemical potentials midway between those of the film's equilibria with its two neighbouring solids. In rev-vdW-DF2's tests of this slab with Cl, CO and an adatom, a finer k-mesh than the energies' moved an energy of adsorption by up to 0.02 eV (1.2%), and more held layers by 0.05 eV (3.8%), where the percentages are of those energies' mean size. The film is taken to be this form of the crystal, though it may grow in another, or be amorphous.", "method": "Plane-wave PAW DFT in our DFT code. rev-vdW-DF2 made the structures and vibrations, from starts that learned potentials proposed, and r²SCAN+rVV10, optB88-vdW and RPBE are single points on those structures. optB88-vdW is close kin to rev-vdW-DF2, so their agreement shows little. RPBE has no dispersion, so it binds large fragments too weakly, to the slab and to each other. A star marks what is adsorbed. Energies are electronic, with no zero-point energy unless they say so. PET-MAD ran with D3 dispersion. The slab is Rh48Si48, with its lowest 48 atoms held, in a cell of 1.58 nm² by 22.5 Å, with a dipole correction. Its k-mesh is 2×2 shifted for structures and 2×2 shifted for energies, which are extrapolated from a Gaussian smearing of 0.2 eV. Each energy had a search for lower electronic states. rev-vdW-DF2's also tested for a magnet, and the other methods have spin only where it found one. In a bond or a structure the slab's atoms are marked (s) and the layer's (l), and z is from the slab's highest atom under the layer alone. Atoms count as bonded within 1.22 times the sum of their covalent radii plus 0.1 Å, and hollows of different stacking aren't told apart. Wavenumbers are with the slab held still, so by the reduced mass the stretch of a bond to one of its atoms is too low, by up to about half where that atom is much the lighter. The layer is held still too, so the stretch of a heavy atom's bond to one of its light atoms can be several times too low. The layer's copies are spectators, and whatever the equation names is added to them. Every structure has that same count, which stay whole on the slab but are arranged anew, and its energy is taken against the layer alone, as its own search arranged it, which needn't be the lowest way. What is added can squeeze the spectators into the rest of a small cell, which can cost more than on a wide face at this coverage. Only a metal atom that is added, bare or in a complex, may bond to spectators, and not if one of its ligands is their like. Any other bond to one counts as another species, and so as another step. Whether such a layer would form, or last at a process's temperature, isn't tested here.", "the_layer_alone_in_rev-vdW-DF2": {"copies_by_their_bonds": {"Cl to 1 Si": 8, "Cl to 2 Rh": 2}}, "known_errors": ["Against 9 binding energies of H, O and small molecules on Ru, Rh and Ir, derived from measurements, the mean absolute error was 0.33 eV (29% of the mean size) in rev-vdW-DF2, 0.49 (43%) in r²SCAN+rVV10, 0.33 (29%) in optB88-vdW and 0.29 (25%) in RPBE. In rev-vdW-DF2, all of them were too strong. RPBE's error is mostly that of NH₃ and two alkanes, which it binds too weakly or not at all. In rev-vdW-DF2, 7 differences between them of over 0.2 eV (0.61 on average) were 25% off, and 100% had the right sign. So rev-vdW-DF2 missed our pass mark (0.2 eV and 25%, with differences under 50% off and 85% right in sign). Trends between faces are barely tested. No measured case had a halogen, a precursor or a large ligand, or was on Mo or a compound.", "That check is of clean faces. Among spectators only two values were checked, water's binding among O on Ru and CO's barrier to burning among O on Rh (with 0.44 of a layer, against the measured 0.5), and the mean absolute error was 0.18 eV (20% of the mean size) in rev-vdW-DF2, 0.33 (37%) in r²SCAN+rVV10, 0.18 (21%) in optB88-vdW and 0.27 (30%) in RPBE. These are too few for a pass.", "A lower arrangement may exist. A fragment that is no step's reactant has seldom had such a start.", "Of 161 random states and tops on covered faces, a search twice as long from another seed found one lower by over 0.1 eV for 29 (18%), by 1.12 eV at most, and only a higher one for 25. It found one for 1 of the 2 that had none.", "In 14 random cases with no spin in the narrower cells, VASP's r²SCAN+rVV10 gave the saddles' heights over their two ends within 0.008 eV of this program's on average (1.0% of their mean size), and 0.04 eV at worst."], "search": "The learned potential PET-MAD relaxed 64 starts, and then 32 changes to the lowest. Another learned potential relaxed the lowest again. DFT relaxed 5 of the proposed structures.", "reaction": "CO(g) → CO*", "its_energy_eV": {"covered": {"rev-vdW-DF2": -1.51, "r²SCAN+rVV10": -1.64, "optB88-vdW": -1.45, "RPBE": -0.83, "range": "0.81 eV, 60% of their mean size (0.19 eV without RPBE)", "signs": "agree"}, "clean": {"rev-vdW-DF2": -1.28, "r²SCAN+rVV10": -1.32, "optB88-vdW": -1.23, "RPBE": -0.81}}, "rise_from_the_clean_face_eV": {"rev-vdW-DF2": -0.24, "r²SCAN+rVV10": -0.32, "optB88-vdW": -0.22, "RPBE": -0.03, "range": "0.29 eV, 143% of their mean size (0.10 eV without RPBE)", "signs": "too near zero to tell"}, "in_rev-vdW-DF2": {"bonded": "C to 2 Rh", "bonded_on_the_clean_face": "C to 2 Rh", "bonds_to_the_slab_Å": {"C1–Rh(s)": [1.95, 2.26]}, "own_bonds_Å": {"C1–O2": 1.16}, "bader_charge_e": -0.14, "bader_charges_e": {"C1": 0.91, "O2": -1.05}, "work_function_eV": {"the_layer_alone": 6.02, "with_it": 6.03}, "wavenumbers_cm-1": "100 152 270 371 408 1935", "to_the_nearest_spectators_Å": ["O2–Cl(l) 3.38", "C1–Cl(l) 3.38", "C1–Cl(l) 3.41"], "structure_Å": "C1 0.00 0.00 0.75; O2 -0.16 0.11 1.89; Rh(s) 0.96 -0.49 -0.88; Rh(s) -1.57 0.57 -0.78; Cl(l) -1.75 3.08 2.06; Cl(l) 1.05 -2.93 2.07; Cl(l) 1.41 3.08 1.09"}, "run_times": ["a search for a fragment's layers with the learned potential PET-MAD (116 atoms): 2,883 s on 16 vCPUs (AMD EPYC).", "anneals by molecular dynamics, and relaxations with a learned potential, and not DFT (106 atoms): 41 s on one shared H100.", "relaxations with a learned potential, and not DFT, 2 runs (106 to 108 atoms): 2 s each on one shared H100.", "rev-vdW-DF2 relaxation of a slab in our DFT code, 10 runs (106 to 108 atoms): 92 to 285 s each on 16 vCPUs (AMD EPYC, Intel Xeon).", "rev-vdW-DF2 single point on a slab in our DFT code, with a search for lower electronic states, 3 runs (106 to 108 atoms): 38 to 328 s each on 16 vCPUs (AMD EPYC, Intel Xeon).", "a search for a fragment's poses with the learned potential PET-MAD (98 atoms): 156 s on 16 vCPUs (AMD EPYC).", "a search for a fragment's poses among spectators with the learned potential PET-MAD (108 atoms): 333 s on 16 vCPUs (AMD EPYC).", "r²SCAN+rVV10 single point on a slab in our DFT code, with a search for lower electronic states, 2 runs (106 to 108 atoms): 125 to 207 s each on 16 vCPUs (AMD EPYC).", "optB88-vdW single point on a slab in our DFT code, with a search for lower electronic states, 2 runs (106 to 108 atoms): 56 to 66 s each on 16 vCPUs (AMD EPYC, Intel Xeon).", "RPBE single point on a slab in our DFT code, with a search for lower electronic states, 2 runs (106 to 108 atoms): 31 to 37 s each on 16 vCPUs (AMD EPYC, Intel Xeon).", "rev-vdW-DF2 force constants of an adsorbate by finite differences in our DFT code (108 atoms): 677 s on 16 vCPUs (Intel Xeon)."]}